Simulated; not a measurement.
{"title": "Co-reactant's ligand exchange, on α-cristobalite SiO₂(101) with 4.9 single silanols per nm²: first InCl₃ monomer binds at O–H and loses Cl as HCl; and in this step NH₃ replaces the grafted group's Cl with NH₂, releasing HCl", "sort": "co-reactant's ligand exchange", "process": "Steps of this sort occur in a co-reactant's half-cycle of atomic layer deposition. These molecules and this surface are one of many combinations that were calculated for comparison, and need not be a working process.", "equation": "O–InCl₂* + NH₃ → O–InCl(NH₂)* + HCl", "notation": "A star marks what is bound to the surface. The atoms before a grafted atom count the surface's hydrogens that its ligands have taken, and it may be bonded to more.", "surface": "α-cristobalite SiO₂(101) with 4.9 single silanols per nm², carrying the product of O–H* + InCl₃ → O–InCl₂* + HCl. Its In atom is bonded to one O and one OH of the face's own", "molecules": ["InCl₃, indium trichloride", "NH₃, ammonia", "HCl, hydrogen chloride"], "series": [{"series": "on α-cristobalite SiO₂(101) with 4.9 single silanols per nm²: first MCl₃ binds at O–H and loses Cl as HCl; and in this step NH₃ replaces the grafted group's Cl with NH₂, releasing HCl", "what_changes": "the central atom M", "here": "In"}, {"series": "on α-cristobalite SiO₂(101) with 4.9 single silanols per nm²: first InL₃ binds at O–H and loses L as HL; and in this step NH₃ replaces the grafted group's L with NH₂, releasing HL", "what_changes": "the ligand L", "here": "Cl"}, {"series": "on α-cristobalite SiO₂(101) with 4.9 single silanols per nm²: first InCl₃ monomer binds at O–H and loses Cl as HCl; and in this step HY replaces the grafted group's Cl with Y, releasing HCl", "what_changes": "the molecule HY", "here": "NH₃"}], "method": {"slab": "The slab was cut from the bulk crystal, with two sheets of tetrahedra. Its lowest layers are held at the bulk's places, and their cut bonds are capped with H. Its top was annealed with the learned potential PET-MAD-S 1.6, and r²SCAN+rVV10 then chose among several forms. The cell has r²SCAN+rVV10's own lattice constants. For this record DFT relaxed all but the 40 held atoms of the slab's 114 (InSi₃₂H₁₅O₆₄Cl₂), in a periodic cell of 12.86 by 12.86 Å at 99° (1.63 nm²) that is 25 Å high. Any DFT that went into making the slab beforehand, as for its lattice constants, was done in our DFT code, another plane-wave PAW code.", "dft": "Plane-wave PAW DFT in VASP 6.6.1, with a cutoff of 500 eV, the Γ point alone, Gaussian smearing of 0.01 eV and a dipole correction. Each gas is one molecule in a box, at the same cutoff. The PAW datasets are VASP's Cl_h, H_GW, In_d, N_GW_new, O_GW_new and Si, whose projectors are applied in real space on slabs. Structures were converged on r²SCAN+rVV10's own forces, to 0.03 eV/Å unless a doubt says otherwise, by our optimiser, in which a learned potential only chooses the next point. Each energy is then a single point from a fresh start, with its total moment held at a whole number. Where a closed shell on a slab had orbitals that polarise easily, or a narrow gap, a start with opposed moments was tried too, and a triplet if that won, if the gap was narrow or, in r²SCAN+rVV10, if one atom had filled and empty levels close together. A molecule with a small gap was tried at other total moments. Other methods began from r²SCAN+rVV10's moments, and on a slab kept an open shell's total. The lowest state is given, and that search can miss a lower one. The values in HSE06-D3(BJ), rev-vdW-DF2 and RPBE are such single points on r²SCAN+rVV10's structures, and not those methods' own minima or saddles. RPBE has no dispersion term, so can put a state that dispersion binds, as it does a large adsorbed molecule, far too high. Short launches in RPBE start each run, seed its spins, and print the charges of r²SCAN+rVV10's orbitals, which they then hold still. Their energies and forces, of which VASP can warn, aren't used.", "search": "Paths were searched with the potential PET-MAD (PET-MAD-S 1.6, learned from r²SCAN without spin), with D3(BJ) added. From 6 choices of reacting atoms it relaxed 213 poses with the bonds half made, tried to climb from 32 of them to saddles, and drove the bonds from 20 other starts, and found 16 paths, repeats included. The choices were of these sorts: at the grafted In, with the molecule's hydrogen going straight to the Cl; at the grafted In, with the molecule's proton passed on by an OH bonded to one Si; at the grafted In, with the molecule's proton passed on by an OH bonded to one In and one Si. A second learned potential made 163 further searches for saddles and relaxed 200 poses of the adsorbed gas. The path that is given began as the second potential's proposal. 6 of the lowest paths were then tried in DFT. The record gives one that runs downhill from the gas if there is one, and otherwise the lowest, preferring those without side reactions. Each saddle has a negative curvature in DFT, and was followed down on both sides. A lower path, or another reaction altogether, may exist. Any barrier between the gas and the path's start wasn't searched for in DFT.", "zero_point_terms": "They are harmonic, from the vibrations of 13 atoms at and around the reacting bonds, with all the others held. Each is for r²SCAN+rVV10's own states, and needn't suit a method whose value is between others. DFT's are from central differences of 0.03 Å, which soften the turning of an X–H, so that a free H₂'s or HF's reads up to about 200i cm⁻¹. "}, "known_errors": ["This sort of step missed our check against measurements. Against 4 measured apparent activation energies, of silanes with silica's OH and of water with Al–CH₃, with zero-point terms added, r²SCAN+rVV10 was off by 0.27 eV on average (31% of their mean size), and too low in 2. On the same structures the error was 0.26 eV (30%) in HSE06-D3(BJ), 0.28 eV (33%) in rev-vdW-DF2, 0.48 eV (56%) in RPBE. Of 5 differences over 0.3 eV between those cases, r²SCAN+rVV10 had the right sign in 3, and was off by 0.45 eV (55%) on average. One reference was measured in supercritical CO₂, and one is our slope through two measured rates. No barrier of a metal precursor, or on a nitride, was checked. As a rough test of energies, one molecule's ligand exchanges in r²SCAN+rVV10 released this share of a whole cycle's measured heat, which includes the film's condensation: 72% for Al₂O₃. These checks, and any counts of repeated searches, are from calculations in our DFT code, another code. On our DFT code's structures for 81 cases, VASP's barriers and energies differed from that code's by a mean 0.016 eV in r²SCAN+rVV10 (1.4% of their mean size), by 0.009 eV or less in HSE06-D3(BJ) and RPBE (under 1%), and by 0.031 eV in rev-vdW-DF2 (3%). In the 38 quickest of 64 cases that were repeated whole, r²SCAN+rVV10's values differed by a median 0.013 eV (1%). But three of those searches ended with another path or site, and had values up to fourfold, or 1.5 eV, apart.", "In 97 random steps of this kind, searched with one potential, a second search with twice the tries found a path more than 0.1 eV lower, or one with no barrier, in 16, where barriers averaged 0.9 eV. Three slower ones hadn't ended, and neither search can find a mechanism that wasn't among its routes.", "In our DFT code, a finer k-mesh moved barriers and reaction energies by under 0.01 eV on average (under 1%), and by 0.17 eV at most.", "Energies are electronic ones, extrapolated to no smearing, with no zero-point, thermal or entropy terms and no spin–orbit coupling. They hold for this slab and coverage, and the slab's size wasn't varied for this case."], "reacting_bonds": {"site_and_mechanism": "at the grafted In, with the molecule's proton passed on by an OH bonded to one Si", "bonds_to_form": ["In112–N115", "H116–O97", "H101–Cl113"], "bonds_to_break": ["N115–H116", "O97–H101"], "bonds_free_to_break_or_stay": ["In112–Cl113"]}, "outcome": "One saddle was found on the path. The path's largest rise is from the adsorbed complex to the products apart.", "values": [{"quantity": "barrier", "definition": "The energy of the saddle less that of the adsorbed complex. The path itself starts 0.19 eV above the latter, and no barrier between those two was calculated.", "eV": {"r²SCAN+rVV10": 1.52, "HSE06-D3(BJ)": 1.49, "rev-vdW-DF2": 1.36, "RPBE": 1.47}, "agreement": "The slab's 3 methods with dispersion span 0.16 eV, or 11% of r²SCAN+rVV10's value.", "zero_point_term_to_add_eV": {"r²SCAN+rVV10": -0.14}}, {"quantity": "saddle's energy from the gas", "definition": "The energy of the saddle less that of the reactants apart. It's negative where the saddle lies below the gas's level.", "eV": {"r²SCAN+rVV10": 0.4, "HSE06-D3(BJ)": 0.43, "rev-vdW-DF2": 0.34, "RPBE": 0.76}, "agreement": "The slab's 3 methods with dispersion agree on the sign, and span 0.09 eV, or 22% of r²SCAN+rVV10's value. RPBE, without dispersion, has the same sign as r²SCAN+rVV10.", "zero_point_term_to_add_eV": {"r²SCAN+rVV10": -0.05}}, {"quantity": "reverse barrier", "definition": "The energy of the saddle less that of the path's end.", "eV": {"r²SCAN+rVV10": 0.08, "HSE06-D3(BJ)": 0.1, "rev-vdW-DF2": 0.09, "RPBE": 0.14}, "agreement": "The slab's 3 methods with dispersion span 0.02 eV.", "zero_point_term_to_add_eV": {"r²SCAN+rVV10": -0.01}}, {"quantity": "largest rise", "definition": "Each method's own largest rise from one state to a later one, between the reactants and the products, among the states that it calculated. In r²SCAN+rVV10 it's from the adsorbed complex to the products apart.", "eV": {"r²SCAN+rVV10": 2.03, "HSE06-D3(BJ)": 1.99, "rev-vdW-DF2": 1.82, "RPBE": 1.62}, "agreement": "The slab's 3 methods with dispersion span 0.21 eV, or 10% of r²SCAN+rVV10's value.", "zero_point_term_to_add_eV": {"r²SCAN+rVV10": -0.17}}, {"quantity": "adsorption energy", "definition": "The energy of the adsorbed complex less that of the reactants apart. It's negative where the gas binds, before it reacts. Only places near the reacting sites were searched.", "eV": {"r²SCAN+rVV10": -1.12, "HSE06-D3(BJ)": -1.06, "rev-vdW-DF2": -1.01, "RPBE": -0.71}, "agreement": "The slab's 3 methods with dispersion agree on the sign, and span 0.11 eV, or 10% of r²SCAN+rVV10's value. RPBE, without dispersion, has the same sign as r²SCAN+rVV10.", "zero_point_term_to_add_eV": {"r²SCAN+rVV10": 0.1}}, {"quantity": "reaction energy", "definition": "The energy of the products apart less that of the reactants apart. It's negative where the step releases energy. The surface after was relaxed from this path's end, and may not be in its lowest form.", "eV": {"r²SCAN+rVV10": 0.9, "HSE06-D3(BJ)": 0.93, "rev-vdW-DF2": 0.81, "RPBE": 0.91}, "agreement": "The slab's 3 methods with dispersion agree on the sign, and span 0.12 eV, or 13% of r²SCAN+rVV10's value. RPBE, without dispersion, has the same sign as r²SCAN+rVV10.", "zero_point_term_to_add_eV": {"r²SCAN+rVV10": -0.07}}, {"quantity": "reaction energy before anything leaves", "definition": "The energy of the path's end less that of the reactants apart.", "eV": {"r²SCAN+rVV10": 0.32, "HSE06-D3(BJ)": 0.33, "rev-vdW-DF2": 0.25, "RPBE": 0.63}, "agreement": "The slab's 3 methods with dispersion agree on the sign, and span 0.08 eV, or 25% of r²SCAN+rVV10's value. RPBE, without dispersion, has the same sign as r²SCAN+rVV10.", "zero_point_term_to_add_eV": {"r²SCAN+rVV10": -0.03}}, {"quantity": "desorption energy of what leaves", "definition": "The energy of the products apart less that of the path's end. It includes the surface's relaxation afterwards, and no barrier to it was searched for.", "eV": {"r²SCAN+rVV10": 0.58, "HSE06-D3(BJ)": 0.6, "rev-vdW-DF2": 0.55, "RPBE": 0.28}, "agreement": "The slab's 3 methods with dispersion agree on the sign, and span 0.05 eV, or 9% of r²SCAN+rVV10's value. RPBE, without dispersion, has the same sign as r²SCAN+rVV10.", "zero_point_term_to_add_eV": {"r²SCAN+rVV10": -0.04}}], "rate_constants": {"about": "log₁₀ of rates in s⁻¹ over one saddle at one site, by harmonic transition-state theory. Each takes its method's energies, and r²SCAN+rVV10's quantum vibrations of the atoms that the zero-point terms cover, with those under 50 cm⁻¹ raised to that. The spread is that of the methods with dispersion. It isn't the whole error, since tunnelling, other paths, anharmonic motion and the other atoms' entropy are left out. None is given where a barrier is too low for the theory, or from a molecule that the method binds by under 3kT. They haven't been checked against measurements, and aren't rates of growth or etching.", "tables": [{"of": "From the gas over the saddle. It's for a free site and an ideal gas at 1 Torr, and holds while adsorbed molecules mostly desorb again. None is given where they would mostly fill the site. The products lie above this saddle, so the whole step can be far slower.", "rates": [{"celsius": 300, "log10_per_second": {"r²SCAN+rVV10": -0.6, "HSE06-D3(BJ)": -0.9, "rev-vdW-DF2": -0.1, "RPBE": -3.8}, "spread_in_decades": 0.8}, {"celsius": 400, "log10_per_second": {"r²SCAN+rVV10": -0.1, "HSE06-D3(BJ)": -0.3, "rev-vdW-DF2": 0.3, "RPBE": -2.9}, "spread_in_decades": 0.6}]}, {"of": "From the adsorbed complex over the saddle. The molecule can desorb instead, so this doesn't rank gases by how readily they react. The products lie above this saddle, so the whole step can be far slower.", "rates": [{"celsius": 100, "log10_per_second": {"r²SCAN+rVV10": -6.6, "HSE06-D3(BJ)": -6.1, "rev-vdW-DF2": -4.3, "RPBE": -5.9}, "spread_in_decades": 2.3}, {"celsius": 200, "log10_per_second": {"r²SCAN+rVV10": -2.7, "HSE06-D3(BJ)": -2.3, "rev-vdW-DF2": -0.9, "RPBE": -2.2}, "spread_in_decades": 1.8}, {"celsius": 300, "log10_per_second": {"r²SCAN+rVV10": -0.1, "HSE06-D3(BJ)": 0.2, "rev-vdW-DF2": 1.3, "RPBE": 0.3}, "spread_in_decades": 1.4}, {"celsius": 400, "log10_per_second": {"r²SCAN+rVV10": 1.7, "HSE06-D3(BJ)": 1.9, "rev-vdW-DF2": 2.9, "RPBE": 2.0}, "spread_in_decades": 1.2}]}, {"of": "Backwards from the path's end over the saddle. The molecule can desorb instead, so this doesn't rank gases by how readily they react.", "rates": [{"celsius": 100, "log10_per_second": {"r²SCAN+rVV10": 11.9, "HSE06-D3(BJ)": 11.6, "rev-vdW-DF2": 11.8, "RPBE": 11.1}, "spread_in_decades": 0.3}, {"celsius": 200, "log10_per_second": {"r²SCAN+rVV10": null, "HSE06-D3(BJ)": 12.0, "rev-vdW-DF2": 12.1, "RPBE": 11.5}}]}]}, "notes": ["A separate search over sites and conformers found no product of this equation alone that lies more than 0.05 eV below this path's.", "HSE06-D3(BJ)'s exact exchange is on VASP's coarser grid (PRECFOCK = Fast). "], "states": {"about": "All of these are r²SCAN+rVV10's, unless a key names another method. An atom's number is its place in the cell, and a bonded neighbour is any atom within about 1.3 times the sum of the covalent radii, which at a saddle can be a mere contact. Energies count from the surface before the step, with any arriving gas far away. An imaginary wavenumber is from DFT's curvature along a direction that the optimiser's model gave, so its size is roughly a lower limit. Stiff vibrations are the harmonic ones above 1300 cm⁻¹, of the atoms around the reacting bonds alone. A slab's gap and edges are those of the whole thin slab at its k-points, surface states and underside included, so they aren't the material's own. Where a molecule has no bound empty level, its LUMO is a state of its box. The dipole is the whole cell's, and is positive where its positive end is on top. Bader's charges are from VASP's smooth valence density, in basins that critic2 found, and in tests lay up to 0.23 e from those of our DFT code (about 6% of Si's, and 10% of H's). ", "in_order": [{"state": "the surface before the step", "is": "a minimum", "lengths_Å": {"H101–Cl113": 2.43, "O97–H101": 0.97, "In112–Cl113": 2.34}, "stiff_vibrations_per_cm": [3531, 3701], "bonded_neighbours_Å": {"O97": "H101 0.97, Si73 1.63", "H101": "O97 0.97", "In112": "O98 1.99, O105 2.24, Cl114 2.33, Cl113 2.34", "Cl113": "In112 2.34"}, "bader_charges_e": {"O97": -1.49, "H101": 0.67, "In112": 1.79, "Cl113": -0.58}, "gap_eV": {"r²SCAN+rVV10": 5.17, "HSE06-D3(BJ)": 6.32}, "band_edges_from_the_vacuum_eV": {"r²SCAN+rVV10": {"highest_filled": -8.28, "lowest_empty": -3.11}, "HSE06-D3(BJ)": {"highest_filled": -9.14, "lowest_empty": -2.83}}, "dipole_e_Å": -0.27}, {"state": "the arriving gas", "is": "a molecule of NH₃", "lengths_Å": {"N115–H116": 1.01}, "stiff_vibrations_per_cm": [1663, 1665, 3449, 3570, 3574], "bonded_neighbours_Å": {"N115": "H117 1.01, H116 1.01, H118 1.01", "H116": "N115 1.01"}, "bader_charges_e": {"N115": -1.23, "H116": 0.41}, "homo_lumo_gap_eV": {"r²SCAN+rVV10": 6.21, "HSE06-D3(BJ)": 6.75}}, {"state": "the adsorbed complex", "is": "a minimum off the path, the lowest that was found with the gas whole, which may lie at another site", "energy_eV": -1.12, "lengths_Å": {"N115–H116": 1.02, "N115–In112": 2.32, "H117–In112": 2.76}, "stiff_vibrations_per_cm": [1638, 1652, 3429, 3548, 3562, 3580, 3704], "bonded_neighbours_Å": {"In112": "O98 2.02, O105 2.36, N115 2.32, Cl114 2.38, Cl113 2.38", "N115": "H116 1.02, H118 1.02, H117 1.02, In112 2.32", "H116": "N115 1.02", "H117": "N115 1.02"}, "bader_charges_e": {"In112": 1.82, "N115": -1.27, "H116": 0.48, "H117": 0.48, "sum over the atoms from the gas": 0.14}, "gap_eV": {"r²SCAN+rVV10": 5.43, "HSE06-D3(BJ)": 6.5}, "dipole_e_Å": 0.35}, {"state": "the path's start", "is": "a minimum", "energy_eV": -0.94, "lengths_Å": {"In112–N115": 2.28, "H116–O97": 2.14, "H101–Cl113": 2.83, "N115–H116": 1.02, "O97–H101": 0.96, "In112–Cl113": 2.44}}, {"state": "the saddle", "is": "a saddle", "energy_eV": 0.4, "lengths_Å": {"In112–N115": 2.07, "H116–O97": 1.01, "H101–Cl113": 1.3, "N115–H116": 1.68, "O97–H101": 2.19, "In112–Cl113": 4.06}, "angles_deg": {"H116–N115–In112": 113, "Cl113–In112–N115": 60, "N115–H116–O97": 172, "H101–O97–H116": 94, "O97–H101–Cl113": 133, "In112–Cl113–H101": 94}, "imaginary_wavenumber_per_cm": 224, "stiff_vibrations_per_cm": [1548, 2689, 2776, 3378, 3446, 3536], "bonded_neighbours_Å": {"O97": "H116 1.01, Si73 1.61", "H101": "Cl113 1.30", "In112": "O98 2.01, O105 2.25, N115 2.07, Cl114 2.34", "Cl113": "H101 1.30", "N115": "H117 1.02, H118 1.02, In112 2.07", "H116": "O97 1.01"}, "bader_charges_e": {"O97": -1.52, "H101": 0.39, "In112": 1.76, "Cl113": -0.36, "N115": -1.34, "H116": 0.67}, "gap_eV": {"r²SCAN+rVV10": 5.03, "HSE06-D3(BJ)": 6.01}, "dipole_e_Å": 0.1}, {"state": "the path's end", "is": "a minimum", "energy_eV": 0.32, "lengths_Å": {"In112–N115": 2.07, "H116–O97": 1.01, "H101–Cl113": 1.34, "N115–H116": 1.7, "O97–H101": 3.1, "In112–Cl113": 4.25}, "stiff_vibrations_per_cm": [1549, 2126, 2864, 3304, 3448, 3536], "bonded_neighbours_Å": {"O97": "H116 1.01, Si73 1.60", "H101": "Cl113 1.34", "In112": "O98 2.01, O105 2.24, N115 2.07, Cl114 2.35", "Cl113": "H101 1.34", "N115": "H117 1.02, H118 1.02, In112 2.07", "H116": "O97 1.01"}, "bader_charges_e": {"O97": -1.53, "H101": 0.45, "In112": 1.76, "Cl113": -0.46, "N115": -1.35, "H116": 0.68}, "gap_eV": {"r²SCAN+rVV10": 5.01, "HSE06-D3(BJ)": 5.98}, "dipole_e_Å": 0.02}, {"state": "the surface after the step", "is": "a minimum", "lengths_Å": {"In112–N115": 2.08, "H116–O97": 1.01, "N115–H116": 1.7}, "stiff_vibrations_per_cm": [1556, 2802, 3419, 3450, 3539], "bonded_neighbours_Å": {"O97": "H116 1.01, Si73 1.62", "In112": "O98 2.01, O105 2.26, N115 2.08, Cl114 2.34", "N115": "H117 1.02, H118 1.02, In112 2.08", "H116": "O97 1.01"}, "bader_charges_e": {"O97": -1.52, "In112": 1.76, "N115": -1.34, "H116": 0.67}, "gap_eV": {"r²SCAN+rVV10": 5.03, "HSE06-D3(BJ)": 6.01}, "band_edges_from_the_vacuum_eV": {"r²SCAN+rVV10": {"highest_filled": -7.51, "lowest_empty": -2.48}, "HSE06-D3(BJ)": {"highest_filled": -8.23, "lowest_empty": -2.22}}, "dipole_e_Å": 0.13}, {"state": "the leaving gas", "is": "a molecule of HCl", "lengths_Å": {"H101–Cl113": 1.28}, "stiff_vibrations_per_cm": [2969], "bonded_neighbours_Å": {"H101": "Cl113 1.28", "Cl113": "H101 1.28"}, "bader_charges_e": {"H101": 0.28, "Cl113": -0.28}, "homo_lumo_gap_eV": {"r²SCAN+rVV10": 7.8, "HSE06-D3(BJ)": 8.31}}]}, "structures": {"about": "Positions in Å of the reacting groups and the atoms that hold them, with the vacuum along +z. The slab is periodic in its plane, so two bonded atoms may be printed a cell apart. The minima and saddles are r²SCAN+rVV10's.", "the path's start": "Si73 4.87 7.40 12.40; O97 4.68 7.97 13.92; O98 1.63 11.23 13.79; H101 5.43 8.24 14.46; O105 4.75 11.74 14.22; In112 2.90 10.93 15.37; Cl113 4.79 10.00 16.59; Cl114 2.19 12.83 16.58; N115 2.12 8.79 15.46; H116 2.85 8.25 15.00; H117 2.04 8.43 16.41; H118 1.24 8.62 14.97", "the saddle": "Si73 4.92 7.45 12.42; O97 5.11 8.11 13.88; O98 1.37 11.29 13.78; H101 6.66 9.04 15.12; O105 4.79 11.63 14.20; In112 2.82 11.09 15.15; Cl113 6.63 9.98 16.03; Cl114 2.66 13.02 16.47; N115 3.27 9.11 15.56; H116 4.35 8.44 14.46; H117 3.70 8.99 16.47; H118 2.41 8.56 15.58", "the path's end": "Si73 4.93 7.43 12.40; O97 5.15 8.08 13.85; O98 1.41 11.25 13.81; H101 7.63 9.37 15.19; O105 4.83 11.58 14.20; In112 2.88 11.07 15.17; Cl113 6.97 10.24 15.98; Cl114 2.70 13.03 16.45; N115 3.39 9.12 15.62; H116 4.43 8.43 14.47; H117 3.90 9.04 16.50; H118 2.56 8.55 15.72"}, "run_times": ["search for the lowest product with the learned potential PET-MAD and D3(BJ), 2 runs (116 to 118 atoms): 497 to 577 s each on 16 vCPUs (AMD EPYC).", "first guesses at the step's saddles with the learned potential PET-MAD and D3(BJ), 2 runs (116 to 118 atoms): 306 to 592 s each on 16 vCPUs (AMD EPYC, Intel Xeon).", "relaxations with a learned potential, and not DFT, 3 runs (114 to 118 atoms): 22 to 48 s each on one shared H100.", "checks of the proposed structures with the learned potential PET-MAD and D3(BJ), 3 runs (116 to 118 atoms): 24 to 338 s each on 8 vCPUs (AMD EPYC, Intel Xeon).", "r²SCAN+rVV10 relaxation in VASP, with the learned potential PET-MAD choosing the steps, 16 runs (112 to 118 atoms): 268 to 3,315 s each on 32 vCPUs (AMD EPYC, Intel Xeon).", "r²SCAN+rVV10 single point in VASP, after a rough start in RPBE, 19 runs (112 to 118 atoms): 189 to 1,142 s each on 32 vCPUs (AMD EPYC, Intel Xeon).", "r²SCAN+rVV10 relaxation of a molecule in VASP, with the learned potential PET-MAD choosing the steps, 3 runs (2 to 4 atoms): 50 to 134 s each on 8 vCPUs (AMD EPYC).", "r²SCAN+rVV10 single point of a molecule in VASP, after a rough start in RPBE, 3 runs (2 to 4 atoms): 76 to 120 s each on 8 vCPUs (AMD EPYC).", "search for the step's paths with the learned potential PET-MAD and D3(BJ) (118 atoms): 4,028 s on 16 vCPUs (AMD EPYC).", "searches for saddles and their ends with a learned potential, and not DFT, 3 runs (118 atoms): 16 to 326 s each on one shared H100.", "turning groups about their bonds, with no energies: 2 s on 4 vCPUs (Intel Xeon).", "r²SCAN+rVV10 search for saddles and their ends in VASP, with the learned potential PET-MAD choosing the steps (118 atoms): 11,084 s on 32 vCPUs (Intel Xeon).", "rev-vdW-DF2 single point of a molecule in VASP, after a rough start in RPBE, 2 runs (2 to 4 atoms): 26 to 33 s each on 8 vCPUs (AMD EPYC, Intel Xeon).", "RPBE single point of a molecule in VASP, after a rough start in RPBE, 2 runs (2 to 4 atoms): 15 to 33 s each on 8 vCPUs (AMD EPYC, Intel Xeon).", "HSE06-D3(BJ) single point of a molecule in VASP, after a rough start in RPBE, 2 runs (2 to 4 atoms): 26 to 47 s each on 8 vCPUs (AMD EPYC, Intel Xeon).", "rev-vdW-DF2 single point in VASP, after a rough start in RPBE, 5 runs (114 to 118 atoms): 180 to 302 s each on 16 vCPUs (AMD EPYC, Intel Xeon).", "RPBE single point in VASP, after a rough start in RPBE, 5 runs (114 to 118 atoms): 119 to 240 s each on 16 vCPUs (AMD EPYC, Intel Xeon).", "HSE06-D3(BJ) single point in VASP, after a rough start in RPBE, 5 runs (114 to 118 atoms): 255 to 710 s each on 32 vCPUs (AMD EPYC, Intel Xeon).", "r²SCAN+rVV10 force constants by finite differences in VASP, 5 runs (114 to 118 atoms): 4,360 to 8,932 s each on 32 vCPUs (AMD EPYC, Intel Xeon).", "r²SCAN+rVV10 force constants by finite differences in VASP, 2 runs (2 to 4 atoms): 179 to 578 s each on 8 vCPUs (AMD EPYC, Intel Xeon)."]}